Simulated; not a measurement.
{"formula": "CsKGa2H8", "space_group": "R-3", "property": "electric field gradients and quadrupole couplings", "method": {"name": "r²SCAN", "program": "dft", "known_error": "In our tests on 74 crystals, 83 quadrupole couplings of various elements lay typically 10% from the measured ones, and within 25% four times in five, though small ones can be far off."}, "notes": ["The gradients are for atoms at rest. Vzz is the tensor's principal value of largest size. A coupling is the size of eQVzz/h, for the isotope's tabulated quadrupole moment Q (Stone, IAEA, INDC(NDS)-0833, 2021). A site's number counts its element's sites in the structure's order.", "Our tests had no ²H.", "The remaining notes are on the crystal's structure and ground state.", "The gap in r²SCAN is typically 20 to 30% too narrow, by our tests."], "values": {"sites": {"Cs": {"Vzz_1e21_V_per_m2": -0.41, "asymmetry": 0.0, "isotope": "133Cs", "quadrupole_coupling_size_MHz": 0.034, "highest_NQR_line_MHz": 0.007}, "K": {"Vzz_1e21_V_per_m2": 0.29, "asymmetry": 0.0, "isotope": "39K", "quadrupole_coupling_size_MHz": 0.423, "highest_NQR_line_MHz": 0.212}, "Ga": {"Vzz_1e21_V_per_m2": 0.95, "asymmetry": 0.0, "Vzz_axis": "along c (towards a neighbouring H)", "isotope": "69Ga", "quadrupole_coupling_size_MHz": 3.94, "highest_NQR_line_MHz": 1.97}, "H1": {"Vzz_1e21_V_per_m2": 0.95, "asymmetry": 0.0, "isotope": "2H", "quadrupole_coupling_size_MHz": 0.066, "highest_NQR_line_MHz": 0.049}, "H2": {"Vzz_1e21_V_per_m2": 1.0, "asymmetry": 0.08, "isotope": "2H", "quadrupole_coupling_size_MHz": 0.069, "highest_NQR_line_MHz": 0.053}}}, "structure": {"cell": {"a": 5.467, "c": 25.58}, "sites": [["Cs", "3a", 0, 0, 0], ["K", "3b", 0, 0, 0.5], ["Ga", "6c", 0, 0, 0.2475], ["H", "6c", 0, 0, 0.3097], ["H", "18f", 0.0333, 0.428, 0.4389]], "relaxed_in": "r²SCAN", "starting_structure": "a calculated one from the Alexandria database"}, "ground_state": {"method": "r²SCAN", "program": "dft", "energy_above_hull_meV_per_atom": 14, "magnetic_order": "none"}, "notes_on_the_results": {"notes": ["By Löwdin's projections, Ga's p orbital along the axis of Vzz holds 0.70 electrons, and the two across it 0.73 each on average. These counts move charge from anions to cations, so they compare only between sites with like neighbours, and to about 0.03 electron. In our tests an imbalance of under 0.2 electron followed the gradient poorly."]}, "run_times": {"this_property": ["r²SCAN single point with electric field gradients (12 atoms, 196 k-points): 13 s on 4 vCPUs (Intel Xeon).", "r²SCAN single point (12 atoms, 196 k-points): 14 s on 4 vCPUs (Intel Xeon).", "Together these used 1.8 vCPU-minutes."]}}